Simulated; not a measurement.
{"formula": "Mg2BrCl3", "space_group": "R-3m", "property": "relaxed structure and formation energy", "method": {"name": "r²SCAN+rVV10", "program": "dft", "known_error": "On layered crystals in our tests, it missed measured formation enthalpies by 0.08 eV per atom and volumes by 1.9% on average. Its competing phases and elements may have used any of our builds. Put on one zero, their energies agreed within 0.13 meV per atom in nine of ten, but about one magnetic run in fifty ended in another state."}, "notes": ["A learned potential took the relaxation's first steps, and DFT finished it. No distortion of lower symmetry was looked for, except any that an order of spins or orbitals brings, so the crystal may be unstable against one.", "The hull is built from a list of measured and predicted phases of these elements, in the same method. Most of those were relaxed by a learned potential and then loosely by DFT, which in a few left the potential's cell as it was.", "A label such as Mg1 counts that element's sites, in the structure's order.", "The formation energy is relative to hcp Mg, solid Br₂ and Cl₂ molecules.", "Our list of phases has no other structure of this formula, so none was compared.", "The gap of a halide in r²SCAN+rVV10 is typically 25 to 35% too narrow, by our tests."], "values": {"formation_energy_eV_per_atom": -2.095, "energy_above_hull_meV_per_atom": 5, "cohesive_energy_eV_per_atom": 3.6, "band_gap_eV": 5.96, "gap_is_direct": true, "least_direct_gap_eV": 5.96, "density_g_per_cm3": 2.78, "volume_Å3_per_atom": 23.38, "magnetic_order": "none", "dimensions_of_bonding": 2, "is_polar": false, "nearest_neighbours_Å": {"Mg–Cl": 2.5, "Mg–Br": 2.64}, "neighbours": {"Mg1": "6 Cl at 2.52 Å [MgCl₆ octahedron, angles 86 to 94°]", "Mg2": "4 Cl at 2.50 Å and 2 Br at 2.64 Å [MgCl₄Br₂ octahedron, angles 86 to 94°]", "Br": "3 Mg at 2.64 Å", "Cl": "3 Mg (2 at 2.50 and 1 at 2.52 Å)"}, "shortest_distances_of_other_pairs_Å": {"Mg–Mg": 3.67}, "lowest_mixture_of_other_formulas": [{"formula": "MgCl2", "space_group": "R-3m", "share_of_atoms": 0.75, "formation_energy_eV_per_atom": -2.229, "structure_is_from": "the Materials Project"}, {"formula": "MgBr2", "space_group": "P-3m1", "share_of_atoms": 0.25, "formation_energy_eV_per_atom": -1.71, "structure_is_from": "the Materials Project"}], "energy_above_that_mixture_meV_per_atom": 5}, "structure": {"cell": {"a": 7.346, "c": 18.01}, "sites": [["Mg", "3a", 0, 0, 0], ["Mg", "9e", 0.5, 0, 0], ["Br", "6c", 0, 0, 0.2459], ["Cl", "18h", 0.1657, 0.8343, 0.5921]], "relaxed_in": "r²SCAN+rVV10", "before_relaxation": {"source": "a calculated one from the Alexandria database", "space_group": "R-3m", "cell": {"a": 7.421, "c": 20.494}, "sites": [["Mg", "3a", 0, 0, 0], ["Mg", "9e", 0.5, 0, 0], ["Br", "6c", 0, 0, 0.2551], ["Cl", "18h", 0.1661, 0.8339, 0.6006]]}}, "notes_on_the_results": {"notes": ["Through its 6 Cl, Mg1 shares edges with 6 Mg. Through its 2 Br and 4 Cl, Mg2 shares edges with 6 Mg.", "The strongest bonds, judged by their lengths, form layers, and the shortest contact between those is Br–Cl at 3.75 Å.", "No moments survive from a start with parallel spins.", "The band gap is direct, at Γ."]}, "run_times": {"relaxation_and_ground_state": ["The learned potential PET-MAD, first guess at the structure, which DFT may not use (12 atoms): 8 s on 4 vCPUs (AMD EPYC).", "r²SCAN+rVV10 single point (12 atoms, 3×3×3 k-mesh, spin-polarised): 9 s on 4 vCPUs (Intel Xeon).", "r²SCAN+rVV10 relaxation (12 atoms, 3×3×3 k-mesh, 7 steps): 16 s on 4 vCPUs (AMD EPYC).", "r²SCAN+rVV10 relaxation (12 atoms, 5×5×5 k-mesh, 2 steps): 7 s on 16 vCPUs (AMD EPYC).", "r²SCAN+rVV10 single point with band energies, 2 runs (12 atoms, 3×3×3 k-mesh): 6 s (bands at 3 k-points) and 10 s (bands at 32 k-points) on 4 vCPUs (AMD EPYC).", "Together these used 5.1 vCPU-minutes."]}}